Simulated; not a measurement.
{"formula": "Ba2Al2O5", "space_group": "Imma", "property": "doping limits", "method": {"name": "r²SCAN supercells of the charged native defects, at one k-point, corrected for their size, and set against HSE06's band edges", "program": "VASP 6.6.1, with our DFT code for the band edges and the permittivity, and pydefect 0.10.1 for the correction", "known_error": "Where two crystals' limits differed by 0.75 eV or more, the one with the lower value had reached the higher measured carrier density in 26 of 26 p-type pairs, mostly against three oxides, and 36 of 47 n-type ones, and in wide gaps the limits can be too hopeful by 0.7 eV or more."}, "notes": ["The limits are from vacancies of Ba, Al and O; interstitial Ba, Al and O; the antisites O on Ba, O on Al, Ba on O, Al on O and Al on Ba. Net charges are in brackets, with any spin. With its electrons paired, each is taken at its usual charges, or, if it has none, at growing charges of both signs, up to one that is too great for it, and beyond 4 only as far as its ions' full charges lead. Unpaired electrons are tried where one of those states has a level for them. A listed state needn't be the defect's stable one anywhere in the gap, and at a high charge may include carriers that the host traps beside it. The supercell has 90 atoms, and its images lie 11.7 Å apart. There, at one mean-value k-point, away from Γ, VASP relaxed 100 defect structures with PBEsol, and then, with r²SCAN, each defect's best at each charge that it held. A relaxation stops, often at its first step in the second functional, once it is predicted to gain under 4 meV more in the first or 8 meV in the second, and that gain is counted. One that runs out of steps may have up to 50 meV left. The size correction (after Kumagai and Oba) uses a static permittivity of 20 to 25 by axis.", "A limit is the Fermi level at which the first of these native defects costs nothing, and says nothing of whether a dopant dissolves or is shallow.", "The remaining notes are on the crystal's structure and ground state.", "The gap in r²SCAN is typically 20 to 30% too narrow, by our tests."], "caution": "Some of these results are doubtful; see the notes after them.", "structure": {"cell": {"a": 5.687, "b": 14.811, "c": 5.812}, "sites": [["Ba", "8h", 0, 0.1184, 0.5072], ["Al", "4a", 0, 0, 0], ["Al", "4e", 0, 0.25, 0.0748], ["O", "4c", 0.25, 0.25, 0.25], ["O", "8g", 0.25, 0.0063, 0.25], ["O", "8h", 0, 0.1399, 0.9576]], "relaxed_in": "r²SCAN", "starting_structure": "a guess, made by putting other elements into a known structure and scaling its cell"}, "values": {"host_band_gap_eV": 4.16, "p_type_limit_above_valence_band_eV": null, "n_type_limit_below_conduction_band_eV": null, "growth_for_these_limits": "the best for each doping", "are_only_lower_bounds": true}, "ground_state": {"method": "r²SCAN", "program": "our DFT code", "energy_above_hull_meV_per_atom": 141, "magnetic_order": "none"}, "notes_on_the_results": {"notes": ["The perfect crystal gains by a distortion that a defect or a carrier set off in another calculation, so it is probably unstable at 0 K, and these numbers are for the undistorted form.", "Aligned by the mean electrostatic potential, HSE06's valence-band top lies 0.81 eV below r²SCAN's, and its conduction-band bottom 0.21 eV above r²SCAN's, whose gap is 3.14 eV with the supercell's settings. HSE06 can make a gap this wide too narrow, and both limits too hopeful. In our tests the limits were up to 0.7 eV too hopeful in main-group oxides and nitrides, and the gaps fell shortest in salts, while those of titanates and a tantalate were about right. The chemical potentials are bounded by the crystal's competing phases, calculated in our DFT code with r²SCAN at 0 K, and by O₂ at 1000 K and 1 bar, with free energies from CODATA and the NIST-JANAF tables. Any lower form of its own formula is ignored. These energies put the crystal 141 meV per atom above its competing phases of other formulas, so it is taken as level with them, which narrows the chemical potentials' range or fixes them. No growth is in equilibrium with so unstable a crystal. Its own atoms' chemical potentials are on average 0.14 eV higher than those that are used, and one element's may be many times that, which could shift a limit either way.", "p-type limit: not settled, since the whole cell rearranged around one form of the O vacancy (2+), interstitial Al (3+), O on Ba (2+), O on Al (+), O on Al (3+), Ba on O (4+), Al on O (3+), Al on O (5+) and Al on Ba (+), which might pin first. The structures that did settle put it at −0.65 eV or more, counted from the valence-band top into the gap. Only with the Fermi level at that value would the O vacancy (2+) cost nothing. This is with chemical potentials, counted from the elements at 0 K, of −4.57 eV for Ba, −7.19 eV for Al and −1.10 eV for O, in equilibrium with O₂ gas at 1000 K and 1 bar, solid Ba₃Al₄O₉ (structure by analogy) and solid Ba₄Al₂O₇ from the Materials Project.", "In that growth, with the Fermi level at the valence-band top, the formation energies, in the order in which the donors would pin it, are 1.30 eV for the O vacancy (2+), 4.69 eV for interstitial Ba (2+), 3.19 eV for the O vacancy (+, spin 1/2) and 8.20 eV for interstitial Ba (+, spin 1/2). For a lower form of interstitial Ba (2+), Ba on O (2+), Ba on O (+), Al on O (+) and Al on O (2+) there is only a rough estimate from PBEsol, by which each would pin the Fermi level later. Around the O vacancy (2+), its 2 nearest Al (at first 1.75 Å away) move about 0.3 Å outwards.", "n-type limit: not settled, since the whole cell rearranged around the Al vacancy (3−) and O on Al (5−), which might pin first. The structures that did settle put it at 0.19 eV or more, counted from the conduction-band bottom into the gap. With the Fermi level at that value, interstitial O (2−) costs nothing. This is with chemical potentials, counted from the elements at 0 K, of −0.13 eV for Ba, −0.52 eV for Al and −5.54 eV for O, in equilibrium with solid Ba₃Al₄O₉ (structure by analogy), solid Ba₄Al₂O₇ from the Materials Project and solid Ba₃AlO₄ from the Materials Project. The limit depends on how stable solid Ba₃Al₄O₉ really is, for which only a predicted structure was used.", "In that growth, with the Fermi level at the conduction-band bottom, the formation energies, in the order in which the acceptors would pin it, are −0.38 eV for interstitial O (2−) and 2.46 eV for interstitial O (−, spin 1/2). For the Ba vacancy (2−), O on Ba (2−), O on Al (−), O on Al (3−), Ba on O (2−), Al on O (−) and Al on O (3−) there is only a rough estimate from PBEsol, by which each would pin the Fermi level later. Interstitial O (2−) has 2 Al at 1.97 Å and 4 Ba at 2.76 Å.", "O on Ba (4+) and O on Al (2+) are left out, since each doesn't hold that charge here, and takes electrons from the valence band or from distant atoms. O on Ba (4−), Ba on O (4−) and Ba on O (3−) are left out, since each doesn't hold that charge here, and gives electrons to the conduction band or to distant atoms. Ba on O (3+), the Al vacancy (2−) and O on Al (2−) are left out, since each gave no energy, so a limit may in truth lie deeper in the gap. Whether a defect holds a charge was tested only in PBEsol or r²SCAN, so a state that is left out might be held with the Fermi level between r²SCAN's band edge and HSE06's. One of the runs for each of O on Al (3+), O on Ba (4−) and O on Al (5−) gave no usable energy, so a cheaper form may have been missed.", "The remaining notes are on the crystal's structure and ground state.", "The crystal's relaxation began in space group Ima2 with 18 atoms in the primitive cell, and ended within 0.03 Å of the higher symmetry of space group Imma."]}, "run_times": {"this_property": ["Our DFT code, r²SCAN single point (18 atoms, 36 k-points): 5 s on 4 vCPUs (AMD EPYC).", "Our DFT code, HSE06 single point with band energies (18 atoms, 32 k-points, bands at 1 k-point): 53 s on 16 vCPUs (AMD EPYC).", "Our DFT code, r²SCAN single point with band energies (18 atoms, 75 k-points, bands at 4 k-points): 8 s on 4 vCPUs (AMD EPYC).", "Our DFT code, r²SCAN DFPT Γ-point phonons, permittivity and Born charges with their ground state (18 atoms, 36 k-points, further k-points of its own for the field's response): 25 s on 16 vCPUs (AMD EPYC).", "pydefect, finite-size charge corrections, 116 runs: 1 to 4 s each on 4 vCPUs, summing to 4.3 min.", "Our DFT code, r²SCAN DFPT permittivity and Born charges with their ground state (18 atoms, 36 k-points, further k-points of its own for the field's response): 14 s on 16 vCPUs (AMD EPYC).", "Our DFT code, RPA@r²SCAN dielectric matrix at one q-point with its ground state (18 atoms, 4 k-points, 1,021 empty bands, 150 eV screening cutoff): 31 s on 16 vCPUs (AMD EPYC).", "Our DFT code, DD-RSH-CAM single point (18 atoms, 32 k-points): 47 s on 16 vCPUs (AMD EPYC).", "Our DFT code, DD-RSH-CAM's screened stand-in single point with band energies (18 atoms, 32 k-points, bands at 1 k-point): 70 s on 16 vCPUs (AMD EPYC).", "Its runs, timed or not, include those on the perfect crystal, and any on an element, but not those behind its hull of competing phases."]}}